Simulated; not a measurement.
{"formula": "GaC4N2H4I3", "space_group": "P-1", "property": "relaxed structure and formation energy", "method": {"name": "r²SCAN+rVV10", "program": "dft", "known_error": "On molecular and organic crystals with hydrogen in our tests, none with a Hubbard U, it put 14 formation energies 0.1 eV per atom below their measured enthalpies, and made volumes 5% too small, on average. Its competing phases and elements may have used any of our builds. Put on one zero, their energies agreed within 0.13 meV per atom in nine of ten, but about one magnetic run in fifty ended in another state."}, "notes": ["The values with spin–orbit coupling rest on a further run, with no atom moved. All the others leave it out.", "The hull is built from a list of measured and predicted phases of these elements, in the same method. Most of those were relaxed by a learned potential and then loosely by DFT, which in a few left the potential's cell as it was.", "The formation energy leaves out zero-point energy, which matters with so much hydrogen.", "The cohesive energy is relative to free atoms, and not to free molecules.", "An organic compound can lie far above the hull and still keep, since its bonds change only over high barriers.", "A label such as C1 counts that element's sites, in the structure's order.", "Our list of phases has no other structure of this formula, so none was compared.", "In a crystal of molecules, the gap in r²SCAN+rVV10 was typically 35 to 45% narrower than by G₀W₀ in our tests.", "With spin–orbit coupling a gap in r²SCAN+rVV10 is usually too narrow, so it needn't be nearer the real one than the gap without."], "values": {"formation_energy_eV_per_atom": -0.161, "energy_above_hull_meV_per_atom": 204, "cohesive_energy_eV_per_atom": 4.24, "band_gap_eV": 2.49, "gap_is_direct": false, "least_direct_gap_eV": 2.52, "density_g_per_cm3": 3.29, "volume_Å3_per_atom": 19.14, "magnetic_order": "none", "formation_energy_with_spin_orbit_eV_per_atom": -0.156, "band_gap_with_spin_orbit_eV": 2.36, "least_direct_gap_with_spin_orbit_eV": 2.37, "dimensions_of_bonding": 0, "is_polar": false, "nearest_neighbours_Å": {"C–H": 1.08, "C–N": 1.33, "Ga–N": 2.03, "Ga–I": 2.52}, "neighbours": {"Ga": "1 N at 2.03 Å and 3 I (2 at 2.52 and 1 at 2.53 Å) [GaNI₃ tetrahedron, angles 102 to 117°]", "C1, C2, C3 and C4": "1 H at 1.08 Å, 1 N at 1.33 to 1.34 Å and 1 C at 1.39 Å (N–C–C 120 to 122°)", "N1": "2 C at 1.34 Å (119° apart) and 1 Ga at 2.03 Å", "N2": "2 C at 1.33 Å (117° apart)", "H1, H2, H3 and H4": "1 C at 1.08 Å", "I1, I2 and I3": "1 Ga at 2.52 to 2.53 Å"}, "lowest_mixture_of_other_formulas": [{"formula": "Ga(NH3)I3", "space_group": "R3", "share_of_atoms": 0.381, "formation_energy_eV_per_atom": -0.546, "structure_is_from": "our own calculations"}, {"formula": "C", "share_of_atoms": 0.286}, {"formula": "NH4I", "space_group": "P4/nmm", "share_of_atoms": 0.143, "formation_energy_eV_per_atom": -0.499, "structure_is_from": "the Materials Project"}, {"formula": "Ga(NH2)I2", "space_group": "P2_12_12_1", "share_of_atoms": 0.143, "formation_energy_eV_per_atom": -0.583, "structure_is_from": "our own calculations"}, {"formula": "N2", "space_group": "P4_2/mnm", "share_of_atoms": 0.048, "formation_energy_eV_per_atom": -0.047, "structure_is_from": "the Materials Project"}], "energy_above_that_mixture_meV_per_atom": 204}, "measured": ["Measured at 123 K: a = 7.149 Å, b = 9.399 Å, c = 9.517 Å, α = 60.78°, β = 79.49° and γ = 87.76° (Sevastianova et al., Dalton Transactions, 2013; COD 7023183). The relaxed volume is 2.2% smaller. In the measured cell, the relaxed fractional coordinates put every atom but H within 0.06 Å of its measured place, and every H within 0.19 Å. A measured place of H is often rough, above all where it was found with X-rays, which hardly see H and put it too near the atom that it is bonded to.", "Measured: volume 19.56 Å³/atom (123 K, diffraction)."], "structure": {"cell": {"a": 7.137, "b": 9.319, "c": 9.395, "alpha": 60.92, "beta": 79.47, "gamma": 87.8}, "sites": [["Ga", "2i", 0.1396, 0.3279, 0.3415], ["C", "2i", 0.092, 0.6634, 0.088], ["C", "2i", 0.123, 0.8328, 0.9957], ["C", "2i", 0.2984, 0.6575, 0.2521], ["C", "2i", 0.3248, 0.8275, 0.1589], ["N", "2i", 0.181, 0.5768, 0.2154], ["N", "2i", 0.2388, 0.9154, 0.0305], ["H", "2i", -0.006, 0.597, 0.0619], ["H", "2i", 0.0514, 0.9021, 0.8919], ["H", "2i", 0.3691, 0.5858, 0.356], ["H", "2i", 0.4183, 0.893, 0.1896], ["I", "2i", 0.2106, 0.7289, 0.6337], ["I", "2i", 0.2382, 0.239, 0.6155], ["I", "2i", 0.3458, 0.2466, 0.1461]], "relaxed_in": "r²SCAN+rVV10", "before_relaxation": {"source": "a measured one from the Crystallography Open Database", "space_group": "P-1", "cell": {"a": 7.149, "b": 9.399, "c": 9.517, "alpha": 60.78, "beta": 79.49, "gamma": 87.76}, "sites": [["Ga", "2i", 0.1382, 0.3278, 0.3418], ["C", "2i", 0.0948, 0.664, 0.0904], ["C", "2i", 0.1283, 0.8313, 0.9986], ["C", "2i", 0.2993, 0.6564, 0.251], ["C", "2i", 0.3267, 0.8227, 0.1578], ["N", "2i", 0.1819, 0.5755, 0.2164], ["N", "2i", 0.2441, 0.9141, 0.0309], ["H", "2i", 0.0083, 0.6112, 0.0634], ["H", "2i", 0.0656, 0.8898, 0.9082], ["H", "2i", 0.3638, 0.5985, 0.3403], ["H", "2i", 0.4107, 0.8763, 0.1862], ["I", "2i", 0.2104, 0.7244, 0.6354], ["I", "2i", 0.2354, 0.2395, 0.6118], ["I", "2i", 0.3424, 0.2441, 0.1528]]}}, "notes_on_the_results": {"notes": ["DFT reaches this structure both by itself and after a learned potential has taken the relaxation's first steps. No distortion of lower symmetry was looked for, except any that an order of spins or orbitals brings, so the crystal may be unstable against one.", "The strongest bonds, judged by their lengths, form separate GaC₄N₂H₄I₃ groups, and the shortest contact between those is H–H at 2.57 Å. Between atoms other than H it is C–N at 3.38 Å.", "The formation energy is relative to α-Ga, graphite, N₂ molecules, H₂ molecules and solid I₂.", "No moments survive from a start with parallel spins.", "The band gap is indirect, from the zone-boundary point k = (0.5, 0, 0.5) to a point near k = (0.26, 0.31, 0.63). The least direct gap lies at the zone-boundary point k = (0.5, 0.5, 0.5). Here k is in the reciprocal axes of the conventional cell."]}, "run_times": {"relaxation_and_ground_state": ["The learned potential PET-MAD, first guess at the structure, which DFT may not use (28 atoms): 13 s on 4 vCPUs (Intel Xeon).", "r²SCAN+rVV10 single point, 2 runs (28 atoms, spin-polarised): 11 s (24 k-points) and 12 s (3×3×3 k-mesh) on 16 vCPUs.", "r²SCAN+rVV10 single point (28 atoms, 12 k-points): 16 s on 4 vCPUs (Intel Xeon).", "r²SCAN+rVV10 relaxation, 3 runs (28 atoms): from 12 s (12 k-points, 8 steps) to 58 s (3×3×3 k-mesh, 11 steps) on 16 vCPUs, summing to 84 s.", "r²SCAN+rVV10 single point with band energies, 2 runs (28 atoms, 24 k-points): 23 s (bands at 69 k-points) and 35 s (bands at 107 k-points) on 16 vCPUs (Intel Xeon).", "r²SCAN+rVV10+SOC single point with band energies, 2 runs (28 atoms, 12 k-points): 12 s (bands at 12 k-points) and 21 s (with a search for the band edges over many further k-points) on 16 vCPUs (AMD EPYC).", "Together these used 55 vCPU-minutes."]}}